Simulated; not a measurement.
{"formula": "Rb3UNp2Se6", "space_group": "C2/m", "property": "refractive index and optical absorption", "method": {"name": "r²SCAN+rVV10 by independent particles, moved to HSE06's gap, without excitons, local fields, phonons or spin–orbit coupling", "program": "dft", "known_error": "In our test on PbTe, whose gap spin–orbit coupling nearly closes, this method falsely made it a solar cell of 28% efficiency."}, "notes": ["Spin–orbit coupling, which is left out, splits a partly filled f shell, and may change the gap and this spectrum markedly.", "The onsets share the error of HSE06's gap. We have no test on such magnets, and in our tests on four magnetic dioxides of actinides HSE06 missed the measured gap by 0.3 eV on average.", "Coordinates of k are in the reciprocal axes of the conventional cell.", "The remaining notes are on the crystal's structure and ground state.", "A partly filled 5f shell has several states in r²SCAN, and a calculation can end in one that is up to 0.1 eV per atom above the lowest, with another gap and another ranking of the magnetic orders.", "The ground state's moments on uranium and neptunium are the spins alone, without the orbital moments that spin–orbit coupling brings. The real moments on uranium and neptunium, and their order, may be quite different, or they may vanish.", "r²SCAN puts the filled 5f levels of uranium and neptunium too high and the empty ones too low, so the real gap may be much wider than r²SCAN's.", "With spin–orbit coupling a gap in r²SCAN+rVV10 is usually too narrow, so it needn't be nearer the real one than the gap without.", "r²SCAN+rVV10 can choose the wrong magnetic order, or give one to a crystal that really has none."], "caution": "Some of these results are doubtful; see the notes after them.", "structure": {"cell": {"a": 7.486, "b": 12.953, "c": 8.299, "beta": 107.41}, "sites": [["Rb", "2a", 0, 0, 0], ["Rb", "4g", 0, 0.333, 0], ["U", "2d", 0, 0.5, 0.5], ["Np", "4h", 0, 0.1669, 0.5], ["Se", "4i", 0.2354, 0, 0.7023], ["Se", "8j", 0.2339, 0.3333, 0.7022]], "relaxed_in": "r²SCAN+rVV10", "starting_structure": "a calculated one from the Alexandria database"}, "values": {"refractive_index_at_long_wavelengths": 2.63, "electronic_permittivity": 6.93, "refractive_index_at_589_nm": 2.34, "refractive_index_at_589_nm_by_polarisation": {"at 15° from a": 2.24, "at 33° from c": 2.3, "along b": 2.53}, "birefringence_at_long_wavelengths": 0.729, "birefringence_at_589_nm": 0.289, "abbe_number": null, "onset_of_direct_absorption_at_1_per_μm_eV": 1.06, "onset_above_band_gap_eV": 0.17, "onset_of_direct_absorption_at_10_per_μm_eV": 1.44, "direct_absorption_at_589_nm_per_μm": 11, "efficiency_of_an_ideal_solar_cell_0.5_μm_thick_by_direct_absorption_percent": 25.1}, "ground_state": {"method": "r²SCAN+rVV10", "program": "dft", "energy_above_hull_meV_per_atom": 0, "magnetic_order": "ferromagnetic"}, "notes_on_the_results": {"notes": ["Spin–orbit coupling takes much of r²SCAN+rVV10's gap, so this spectrum, which lacks it, may be far from the real one.", "Every transition is moved up by 0.75 eV, which makes the least direct gap 1.06 eV, as in HSE06. The band gap in HSE06 is 0.90 eV, and without phonons nothing is absorbed between the two.", "The transition across r²SCAN+rVV10's least direct gap, at the zone-boundary point k = (0.5, 0.5, −0.5), is weak: its Kane energy 2|p|²/m is 0.44 eV, as a mean over polarisations. The first transition at that point whose mean Kane energy is 1 eV or more lies 2.69 eV higher.", "Some polarisation reaches 1 per μm at 1.06 eV, and at 1.75 eV all of them do, a spread of 0.69 eV. The first polarisation lies along a and the last perpendicular to the ab plane, 90° apart.", "Up to 8 eV, the mean ε₂, smoothed by 0.1 eV, has peaks of 4.0 at 1.5 eV and 5.6 at 5.3 eV.", "Light of 589 nm lies above the direct gap, so the index there is the real part of a complex one, which we haven't tested and which can change fast with the wavelength. The mean index doesn't rise from 656 nm to 486, where it is 2.36 and 1.98, so it has no Abbe number.", "Sunlight (AM1.5G) offers 52.1 mA/cm² above the band gap of 0.90 eV, of which a film 500 nm thick on a mirror, with no reflection at its front, absorbs 45.1 by direct transitions. With only the radiative loss of a perfect absorber with that gap, a film's efficiency would be 25.1%. That is as uncertain as the absorption near the edge.", "The shift exceeds the gap that it corrects, so the strength of the absorption near the edge is uncertain. Where that absorption is strong, the index is uncertain too, even at long wavelengths. In a magnet one shift for all transitions is crude, and those within an ion's own shell, which colour many such crystals, are missing. With uranium and Np, spin–orbit coupling could lower the edge by anything from almost nothing to about 1.2 eV, and no value from this spectrum is corrected for that. If p, d or f levels of uranium and Np form a band edge, spin–orbit coupling mixes them, which can brighten a weak or forbidden transition, though not one that parity forbids, and can shrink the spread between polarisations. r²SCAN+rVV10 misplaces the f levels of uranium and Np, so the transitions from or to them are unreliable."]}, "run_times": {"this_property": ["HSE06 single point with band energies, 2 runs (12 atoms, 3×3×3 k-mesh, bands at 9 k-points, spin-polarised): 18 to 19 min each on 16 vCPUs (Intel Xeon).", "PBEsol+U single point, with its SCF unconverged (12 atoms, 8 k-points, spin-polarised): 5.2 min on 4 vCPUs (Intel Xeon).", "PBEsol+U single point, 2 runs (12 atoms, 8 k-points, spin-polarised): 12 s to 4.6 min each on 4 vCPUs (Intel Xeon).", "PBEsol+U search for the lowest filling of the orbitals (12 atoms, 8 k-points, spin-polarised, light settings): 2.3 min on 4 vCPUs (Intel Xeon).", "r²SCAN+rVV10 single point with independent-particle optics (12 atoms, 128 k-points, 103 empty bands, k·p interpolation between the k-points, spin-polarised): 7.8 min on 32 vCPUs (AMD EPYC).", "r²SCAN+rVV10 single point with independent-particle optics (12 atoms, 128 k-points, 1 k-point for the optics, 53 empty bands, spin-polarised): 9.8 min on 16 vCPUs (Intel Xeon).", "Together these used 18 vCPU-hours."]}}